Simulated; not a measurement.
{"formula": "ScW6Mo5", "space_group": "Immm", "property": "orbital make-up of the electronic states", "method": {"name": "r²SCAN, with Löwdin's projections of the states", "program": "our DFT code", "known_error": "In our tests on 61 crystals, our DFT code and VASP agreed within 0.05 eV on a centre and 1 point on a share nine times in ten, but another choice of orbitals often changes a share by 10 to 60% of itself, and typically moves a centre by 0.1 eV, or by 0.3 for an early metal's d and 0.7 for a metal's p."}, "notes": ["Our DFT code projects the states on free atoms' orbitals, made orthogonal by Löwdin's method, and our own script averages over energy, so counts and shares are approximate.", "A shell's centre is the mean energy of the middle 80% of its filled states, over all its element's atoms, and its marks are the means around their 10% and 90% points. Its count includes its share of the bonds, so a formally empty shell has one too.", "Energies are from the Fermi level, and states are counted down to −17 eV. A shell may have gaps between its marks, so its centre is a mean and needn't be a level. Weight in a distant band can pull a mark far out, and the centre too.", "Densities of states are of both spins, and are converged to about 5%, except beside narrow peaks and in dips. Those at the Fermi level are averaged over about 0.1 eV, so beside a steep edge they take in its tail.", "The rest of the states lies in shells that aren't named, such as most elements' outer s, or in no orbital, as between the atoms. Most metals' empty p shells aren't projected on, so their neighbours' counts and shares take in part of that weight.", "The d shell of Sc is wide enough to take in part of the neighbours' states, so its weight in the filled states and at the Fermi level can be too high.", "These states are calculated without spin–orbit coupling, which would split W 5d."], "structure": {"cell": {"a": 4.496, "b": 6.352, "c": 13.442}, "sites": [["Sc", "2a", 0, 0, 0], ["W", "4h", 0, 0.2437, 0.5], ["W", "8l", 0, 0.2536, 0.1698], ["Mo", "2d", 0.5, 0, 0.5], ["Mo", "4i", 0, 0, 0.3335], ["Mo", "4j", 0.5, 0, 0.1663]], "relaxed_in": "r²SCAN", "starting_structure": "a calculated one from the Alexandria database"}, "values": {"filled_shells": {"Sc 3d": {"electrons_per_atom": 2.1, "centre_eV": -1.83, "lower_mark_eV": -4.4, "upper_mark_eV": -0.3}, "W 5d": {"electrons_per_atom": 4.9, "centre_eV": -2.62, "lower_mark_eV": -4.6, "upper_mark_eV": -0.8}, "Mo 4d": {"electrons_per_atom": 5.2, "centre_eV": -2.8, "lower_mark_eV": -4.8, "upper_mark_eV": -1.0}}, "states_at_the_fermi_level_per_eV_per_atom": 0.5, "mean_states_per_eV_per_atom_in_ranges_from_the_fermi_level": {"−1.5 to 0 eV": 0.84, "−0.3 to 0 eV": 0.6, "0 to 0.3 eV": 0.45, "0 to 1.5 eV": 0.6}, "shares_at_the_fermi_level_percent": {"W 5d": 48, "Mo 4d": 27, "Sc 3d": 8, "the rest": 17}, "states_at_the_fermi_level_per_eV_per_atom_of_its_element": {"Sc 3d": 0.47, "W 5d": 0.48, "Mo 4d": 0.33}}, "ground_state": {"method": "r²SCAN", "program": "our DFT code", "energy_above_hull_meV_per_atom": 67, "magnetic_order": "none"}, "notes_on_the_results": {"notes": ["Within 1.5 eV of the Fermi level the density of states, per eV and atom and averaged over about 0.1 eV, is highest (1.55) at the lower end of that range. Within 1.5 eV of the Fermi level it is lowest (0.40) at +0.35 eV."]}, "run_times": {"this_property": ["Our DFT code, r²SCAN single point with density of states (12 atoms, 8×8×8 k-mesh, 16×16×16 k-mesh for the density of states): 93 s on 16 vCPUs (Intel Xeon)."]}}